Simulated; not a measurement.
{"formula": "NaVS2", "space_group": "R3m", "property": "altermagnetism and spin splitting", "method": {"name": "r²SCAN", "program": "dft", "known_error": "Its classing of a given order agreed with a second analysis for all 137 antiferromagnets in our tests, so it is as sure as the calculated order and structure."}, "notes": ["These values belong to the calculated collinear order, which may well not be the real one, and another order would have others.", "The remaining notes are on the crystal's structure and ground state.", "A real form can lie above another if it is made at high pressure or temperature. DFT can also misrank two forms, as r²SCAN puts rutile above anatase, and hcp Co above bcc.", "r²SCAN can choose the wrong magnetic order, or give one to a crystal that really has none."], "caution": "The crystal's structure or ground state is in some doubt; see the notes after the results.", "values": {"is_altermagnet": false, "largest_spin_moment_within_a_sphere_μB": 1.71}, "structure": {"cell": {"a": 3.543, "c": 20.115}, "sites": [["Na", "3a", 0, 0, 0], ["V", "3a", 0, 0, 0.1681], ["S", "3a", 0, 0, 0.5693], ["S", "3a", 0, 0, 0.7665]], "relaxed_in": "r²SCAN", "starting_structure": "a calculated one from the Materials Project"}, "ground_state": {"method": "r²SCAN", "program": "dft", "energy_above_hull_meV_per_atom": 20, "magnetic_order": "antiferromagnetic", "kind_of_order_is_decided_in_this_method": false}, "notes_on_the_results": {"notes": ["In the calculated order, spins are opposed in 1/3 of the V–V pairs at 3.54 Å. The real crystal's pattern can be another.", "It isn't an altermagnet, since a translation takes one spin's atoms to the other's, which makes the two spins' bands the same at every k-point. None of the orders that were searched is one.", "The remaining notes are on the crystal's structure and ground state.", "The crystal lies 20 meV per atom above another structure of this formula, one from the Materials Project in space group R-3m.", "The magnetic order is undecided, since the lowest states are too close to rank with confidence.", "In its magnetic order, a distortion strains the crystal by up to 1.0% and shifts atoms by up to 0.03 Å, which is averaged out in the structure that is given.", "Calculated moments can open a gap as narrow as this crystal's in one that is really a metal, as r²SCAN's do in TaSe₂, though a real gap may also be wider."]}}